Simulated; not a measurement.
{"formula": "Y3Mg3Co", "space_group": "Fd-3m", "property": "plasma frequency and Fermi velocity", "method": {"name": "r²SCAN", "program": "The DFT code and BoltzTraP2 26.3.1", "known_error": "In our tests on 28 metals, its plasma frequencies missed the measured ones by 13% in the median and were mostly too high, most of all in the magnets Fe and FeSn, at 1.7 and 2.6 times the measured."}, "notes": ["BoltzTraP2 interpolated the bands from 3654 irreducible k-points. The sums over the Fermi surface are at 300 K, without spin–orbit coupling. The plasma frequency is Drude's, unscreened. All electrons are taken to have one mean free path λ, which isn't calculated. Correlations that make electrons heavier are left out.", "The remaining notes are on the crystal's structure and ground state.", "r²SCAN puts the magnetic metals Cr, Fe and Co too low in energy beside many of their compounds, so one that has been made can seem unstable, most of all where that element is among its competing phases."], "values": {"plasma_frequency_eV": 2.2, "rms_fermi_velocity_1e5_m_per_s": 2.36, "resistivity_times_mean_free_path_1e-16_ohm_m2": 26.8}, "structure": {"origin_choice": 2, "cell": {"a": 14.173}, "sites": [["Y", "48f", 0.4312, 0.125, 0.125], ["Mg", "16c", 0, 0, 0], ["Mg", "32e", 0.2046, 0.2046, 0.2046], ["Co", "16d", 0.5, 0.5, 0.5]], "relaxed_in": "r²SCAN", "starting_structure": "a calculated one from the Alexandria database"}, "ground_state": {"method": "r²SCAN", "program": "dft", "energy_above_hull_meV_per_atom": 43, "magnetic_order": "none"}, "notes_on_the_results": {"notes": ["On their own k-mesh, these sums have 0.85 states per eV and atom at the Fermi level."]}, "run_times": {"this_property": ["r²SCAN single point with band energies, 20 runs (28 atoms, 4×4×4 k-mesh): from 11 s (bands at 20 k-points) to 3.3 min (bands at 665 k-points) on 16 vCPUs, summing to 35 min.", "BoltzTraP2, band interpolation and Boltzmann transport, 7 runs (28 atoms): from 3 s (17 bands, 10 irreducible k-points) to 42 s (18 bands, 1,330 irreducible k-points) on 4 vCPUs (Intel Xeon), summing to 74 s.", "BoltzTraP2, band interpolation and Boltzmann transport (28 atoms, 18 bands, 3,654 irreducible k-points): 3.3 min on 32 vCPUs (AMD EPYC).", "Together these used 11 vCPU-hours."]}}